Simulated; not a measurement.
{"formula": "MnInF4", "space_group": "P-1", "property": "altermagnetism and spin splitting", "method": {"name": "r²SCAN+U (U = 1.7 eV on Mn)", "program": "dft", "known_error": "Its classing of a given order agreed with a second analysis for all 137 antiferromagnets in our tests, so it is as sure as the calculated order and structure."}, "notes": ["The remaining notes are on the crystal's structure and ground state.", "In our tests on five chlorides and bromides, the gap in r²SCAN with a U was up to 1.5 eV too narrow. We have tested no fluoride, whose gap may be several eV too narrow.", "r²SCAN+U can choose the wrong magnetic order, or give one to a crystal that really has none."], "values": {"is_altermagnet": false, "largest_spin_moment_within_a_sphere_μB": 4.25}, "structure": {"cell": {"a": 5.142, "b": 5.072, "c": 6.855, "alpha": 106.76, "beta": 111.11, "gamma": 99.29}, "sites": [["Mn", "1a", 0, 0, 0], ["Mn", "1e", 0.5, 0.5, 0], ["In", "2i", 0.1961, 0.7278, 0.4948], ["F", "2i", 0.0655, 0.0718, 0.7251], ["F", "2i", 0.1213, 0.6256, 0.8991], ["F", "2i", 0.4318, 0.2396, 0.1935], ["F", "2i", 0.4955, 0.7914, 0.3511]], "relaxed_in": "r²SCAN+U (U = 1.7 eV on Mn)", "starting_structure": "a calculated one from the Alexandria database"}, "ground_state": {"method": "r²SCAN+U", "program": "dft", "energy_above_hull_meV_per_atom": 54, "magnetic_order": "antiferromagnetic"}, "notes_on_the_results": {"notes": ["In the calculated order, spins are opposed in all of the Mn1–Mn2 pairs at 3.31 Å and in all at 3.89 Å. An element's sites are numbered as they come in the structure. The real crystal's pattern can be another.", "It isn't an altermagnet, since a translation takes one spin's atoms to the other's, which makes the two spins' bands the same at every k-point. None of the orders that were searched is one."]}}